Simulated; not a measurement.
{"formula": "Li13Sn5", "space_group": "P-3m1", "property": "surface energy and work function", "of": {"face": "(1 0 -1 1)", "terminations": ["Sn, with Li at 0.20 Å, Li at 0.45 Å, Li at 0.64 Å, Li at 0.88 Å, Sn at 1.09 Å, Li at 1.29 Å, Li at 1.53 Å and Sn at 1.75 Å beneath it as cut", "Li, with Li at 0.25 Å, Li at 0.44 Å, Li at 0.68 Å, Sn at 0.89 Å, Li at 1.09 Å, Li at 1.33 Å and Sn at 1.55 Å beneath it as cut"]}, "method": {"name": "r²SCAN on a slab", "program": "dft", "known_error": "In our r²SCAN tests, work functions were 0.2 eV too low on average and up to 0.7 (37 faces of 16 crystals), and five elements' mean surface energies within 21% of measurement; compounds' are untested."}, "notes": ["The surface stress is rough: in our test on one face of a metal, it went from 0.8 to 1.9 N/m with the mesh and the thickness.", "The cut breaks 30.5 Li–Sn (2.78 to 3.31 Å) and 23.2 Li–Li (2.79 to 3.28 Å) bonds per nm², for the two new faces together.", "The slab's two sides differ, so its energy and stress are their means, and any pair of numbers is in the order of the terminations.", "The slab is bare and stoichiometric. A learned potential (PET-OMat) chose its cut and starting positions, from which r²SCAN relaxed it, with its middle held. A reconstruction may have been missed, and no other thickness was tried.", "The values leave out spin–orbit coupling."], "values": {"mean_surface_energy_J_per_m2": 0.77, "work_function_eV": [3.28, 2.79], "mean_tensile_surface_stress_averaged_over_directions_N_per_m": 0.2, "outer_atoms_move_out_from_slab_middle_A": [{"Sn": -0.37}, {"Li": 0.0}]}, "structure": {"cell": {"a": 4.684, "c": 17.044}, "sites": [["Li", "1a", 0, 0, 0], ["Li", "2c", 0, 0, 0.1723], ["Li", "2c", 0, 0, 0.337], ["Li", "2d", "1/3", "2/3", 0.0534], ["Li", "2d", "1/3", "2/3", 0.2171], ["Li", "2d", "1/3", "2/3", 0.3891], ["Li", "2d", "1/3", "2/3", 0.5541], ["Sn", "1b", 0, 0, 0.5], ["Sn", "2d", "1/3", "2/3", 0.7226], ["Sn", "2d", "1/3", "2/3", 0.8913]], "relaxed_in": "r²SCAN", "starting_structure": "a measured one from the Crystallography Open Database", "slab": {"atoms": 54, "thickness_A": 11.8, "surface_cell": {"a": 4.68, "b": 17.68, "gamma": 82.4}}}, "ground_state": {"method": "r²SCAN", "program": "dft", "energy_above_hull_meV_per_atom": 0, "magnetic_order": "none"}, "notes_on_the_results": {"notes": ["Another cut of this face gives 0.74 J/m²."]}, "run_times": {"this_property": ["The learned potential PET-OMat, first guess at the structure, which DFT may not use (18 atoms): 10 s on 4 vCPUs (AMD EPYC).", "The learned potential PET-OMat, screening and relaxations of candidate slabs, 4 runs: from 91 s (at most 112 atoms, 1 face) to 4.8 min (at most 112 atoms, 13 faces) on 16 vCPUs (AMD EPYC), summing to 12 min.", "r²SCAN relaxation in a fixed cell, 7 runs (cell with vacuum): from 10 s (18 atoms, 64 k-points, 4 steps) to 4.3 min (108 atoms, 12 k-points, 6 steps) on 16 vCPUs, summing to 8.9 min.", "r²SCAN single point, 12 runs: from 8 s (18 atoms, 144 k-points, cell with vacuum) to 2.3 min (54 atoms, 48 k-points, cell with vacuum) on 16 vCPUs, summing to 11 min.", "Together these used 8.6 vCPU-hours.", "These runs were for 7 cuts of its faces together."]}}